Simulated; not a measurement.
{"formula": "Tl3InSe2", "space_group": "C2/m", "property": "plasma frequency and Fermi velocity", "method": {"name": "r²SCAN+rVV10", "program": "The DFT code and BoltzTraP2 26.3.1", "known_error": "In our tests on 28 metals, its plasma frequencies missed the measured ones by 13% in the median and were mostly too high, most of all in the magnets Fe and FeSn, at 1.7 and 2.6 times the measured."}, "notes": ["BoltzTraP2 interpolated the bands from 448 irreducible k-points. The sums over the Fermi surface are at 300 K, without spin–orbit coupling. The plasma frequency is Drude's, unscreened. All electrons are taken to have one mean free path λ, which isn't calculated. Correlations that make electrons heavier are left out."], "structure": {"cell": {"a": 17.263, "b": 4.138, "c": 12.759, "beta": 125.71}, "sites": [["Tl", "4i", 0.0628, 0, 0.1839], ["Tl", "4i", 0.1929, 0, 0.5979], ["Tl", "4i", 0.3332, 0, 0.9468], ["In", "4i", 0.4384, 0, 0.3377], ["Se", "4i", 0.1287, 0, 0.8543], ["Se", "4i", 0.3809, 0, 0.6151]], "relaxed_in": "r²SCAN+rVV10", "starting_structure": "a calculated one from the Alexandria database"}, "values": {"plasma_frequency_eV": 1.82, "rms_fermi_velocity_1e5_m_per_s": 5.33, "resistivity_times_mean_free_path_1e-16_ohm_m2": 83.6, "lowest_plasma_frequency_eV": 1.65, "highest_plasma_frequency_eV": 1.97, "resistivity_times_mean_free_path_along_best_axis_1e-16_ohm_m2": 72.9, "resistivity_times_mean_free_path_along_worst_axis_1e-16_ohm_m2": 97.6}, "ground_state": {"method": "r²SCAN+rVV10", "program": "dft", "energy_above_hull_meV_per_atom": 54, "magnetic_order": "none"}, "notes_on_the_results": {"notes": ["The plasma frequency is 1.97 eV at 11° from [10−1], 1.82 at 9° from [101] and 1.65 along b, with a root mean square of 1.82. On their own k-mesh, these sums have 0.14 states per eV and atom at the Fermi level.", "The resistivity times λ is 72.9 × 10⁻¹⁶ Ω m² at 10° from c, 83.7 at 10° from the normal to the bc plane and 97.6 along b, with a harmonic mean of 83.6."]}, "run_times": {"this_property": ["r²SCAN+rVV10 single point with band energies, 5 runs (12 atoms, 120 k-points): from 17 s (bands at 62 k-points) to 48 s (bands at 320 k-points) on 16 vCPUs (Intel Xeon), summing to 2.6 min.", "BoltzTraP2, band interpolation and Boltzmann transport, 3 runs (12 atoms, 3 bands): from 2 s (62 irreducible k-points) to 3 s (448 irreducible k-points) on 4 vCPUs (Intel Xeon), summing to 7 s.", "Together these used 43 vCPU-minutes."]}}